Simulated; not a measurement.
{"formula": "Zn3V9O16", "space_group": "C2", "property": "orbital make-up of the electronic states", "method": {"name": "r²SCAN+U (U = 1 eV on V), with Löwdin's projections of the states", "program": "our DFT code", "known_error": "In our tests on eleven compounds of Cr to Ni, VASP's U, which acts on other orbitals than our DFT code's, gave the d states 1 to 9 points more of the valence edge, in one made the lowest empty state another band's, and moved the d states' centre up by up to 0.4 eV and the anion's p down by up to 0.6 in the five where those were compared, while another choice of orbitals often changes a share by 10 to 60% of itself."}, "notes": ["Our DFT code projects the states on free atoms' orbitals, made orthogonal by Löwdin's method, and our own script averages over energy, so counts and shares are approximate.", "A shell's centre is the mean energy of the middle 80% of its filled states, over all its element's atoms, and its marks are the means around their 10% and 90% points. Its count includes its share of the bonds, so a formally empty shell has one too.", "What a shell has below the lowest energy that is counted, as in the 2s bands of N, O and F, is left out, so its count can be short.", "In our tests against measurement (in arXiv:1505.05245 and arXiv:2007.11150), r²SCAN put the d states of Zn and Cd 1.6 to 3.2 eV too high.", "Energies are from the valence-band top, and states are counted down to −12 eV, or −17 for Zn 3d. A shell may have gaps between its marks, so its centre is a mean and needn't be a level. Weight in a distant band can pull a mark far out, and the centre too.", "The U lowers the filled states of the shell that it acts on and raises the empty ones, so these figures depend on its size.", "The shares of the highest filled and the lowest empty state are means over any states that are degenerate with them. Those within 0.3 eV can differ, since a flatter band nearby can outweigh that state.", "The rest of the states lies in shells that aren't named, such as most elements' outer s, or in no orbital, as between the atoms. Most metals' empty p shells aren't projected on, so their neighbours' counts and shares take in part of that weight.", "The remaining notes are on the crystal's structure and ground state.", "In our tests on oxides, the gap in r²SCAN with a U missed measured ones by 0.5 eV on average, and was about as often too wide as too narrow.", "r²SCAN+U can choose the wrong magnetic order, or give one to a crystal that really has none.", "With a U, an order of the d orbitals can distort a crystal far more than it really does."], "caution": "The crystal's structure or ground state is in some doubt; see the notes after the results.", "structure": {"cell": {"a": 8.479, "b": 8.405, "c": 8.384, "beta": 90.53}, "sites": [["Zn", "2a", 0, 0, 0], ["Zn", "4c", 0.2451, 0.752, 0.7521], ["V", "2b", 0, 0.5093, 0.5], ["V", "4c", 0.1174, 0.1272, 0.62], ["V", "4c", 0.123, 0.3736, 0.8737], ["V", "4c", 0.1266, 0.6245, 0.1244], ["V", "4c", 0.1274, 0.8769, 0.3746], ["O", "4c", 0.1094, 0.613, 0.8805], ["O", "4c", 0.1142, 0.8808, 0.6099], ["O", "4c", 0.1209, 0.1128, 0.3777], ["O", "4c", 0.1206, 0.3862, 0.1115], ["O", "4c", 0.1267, 0.3749, 0.6329], ["O", "4c", 0.1326, 0.8621, 0.1366], ["O", "4c", 0.1368, 0.1357, 0.867], ["O", "4c", 0.1371, 0.6346, 0.3704]], "relaxed_in": "r²SCAN+U (U = 1 eV on V)", "starting_structure": "a guess, made by putting other elements into another crystal's structure, and relaxing or resizing it with learned potentials"}, "values": {"filled_shells": {"Zn 3d": {"electrons_per_atom": 9.9, "centre_eV": -6.5, "lower_mark_eV": -7.4, "upper_mark_eV": -4.1}, "V 3d": {"electrons_per_atom": 3.2, "centre_eV": -2.72, "lower_mark_eV": -6.6, "upper_mark_eV": -0.5}, "O 2p": {"electrons_per_atom": 5.1, "centre_eV": -5.12, "lower_mark_eV": -7.2, "upper_mark_eV": -3.2}}, "shares_within_0.3_eV_of_the_valence_band_top_percent": {"V 3d": 82, "O 2p": 16, "the rest": 2}, "shares_within_0.3_eV_of_the_conduction_band_bottom_percent": {"V 3d": 87, "O 2p": 11, "the rest": 2}, "shares_of_the_highest_filled_state_percent": {"V 3d": 80, "O 2p": 18, "the rest": 1}, "shares_of_the_lowest_empty_state_percent": {"V 3d": 88, "O 2p": 9, "the rest": 3}}, "ground_state": {"method": "r²SCAN+U", "program": "our DFT code", "energy_above_hull_meV_per_atom": 6, "magnetic_order": "antiferromagnetic"}, "notes_on_the_results": {"notes": ["The remaining notes are on the crystal's structure and ground state.", "The crystal's relaxation began in space group P-4m2 with 28 atoms in the primitive cell, and didn't keep that symmetry.", "The electrons with a U may settle in several states, and this is the lowest that a search found in this cell."]}, "run_times": {"this_property": ["Our DFT code, r²SCAN+U single point with density of states (56 atoms, 75 k-points, 400-point k-mesh for the density of states, spin-polarised): 21 min on 16 vCPUs (AMD EPYC)."]}}